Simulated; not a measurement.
{"material": "amorphous Sc₂O₃", "defect": "interstitial Cu", "method": "These results are calculated by density functional theory, in the hybrid HSE06 unless a key names another functional. The film is modelled by 6 periodic cells, with no surface, which were chosen from 11 for a low energy and a wide gap. First the learned potential PET-MAD-S 1.6 quenched them from the melt at about 300 K/ps, with springs to keep hot anions from pairing. r²SCAN then aged each by keeping whichever of over 100 local disturbances lowered it, and r²SCAN+rVV10 relaxed it to zero stress. Plain r²SCAN then relaxed its atoms once more. Each site is a random hollow of a cell. The film only relaxes about the defect, and isn't melted or annealed with it, so an impurity that was there during growth may be bonded otherwise. The search can move the defect by a bond or more, and to another place at each charge. Our plane-wave PAW DFT code relaxed each charge at fixed volume and spin, first in r²SCAN (500 eV) from distorted starts and from the neighbouring charges' structures, and then in HSE06 (450 eV) from the best of those, at Γ. Spin–orbit coupling and zero-point motion are left out. Charged cells have Kumagai and Oba's correction, and vertical levels that of Gake et al., both in our own code, with the film's dielectric constants from perturbation theory in r²SCAN, at Γ in one to three of its cells.", "known_error": "In our tests, mostly on vacancies, H and main-group guests in oxides and nitrides, a site's thermodynamic level in HSE06 moved by 0.05 eV in VASP at the same structures (root mean square), by 0.2 in a cell four times as large, and by 0.2 with 60% more starts, which moved a mean of six sites by 0.1. Most hardly moved, and a few by 1 eV or more. Those starts moved HSE06's vertical levels by 0.4 eV, and formation energies in both HSE06 and r²SCAN by 0.2, apart from two sites in Si₃N₄. Where we compared them, HSE06's gaps of such cells lay from about 1.5 eV under measured ones (SiO₂ and AlN) to about 1 over (Nb₂O₅), so whether a level near an edge is in a real film's gap isn't settled.", "check_against_measurements": "In HSE06, eleven vertical levels in amorphous oxides were 0.9 eV from measured absorption, photoemission and detrapping energies (root mean square), which misses our bar of 0.6, though an absorption also has the attraction that these leave out. The error in a change was 1.2 eV, against 2.1 for predicting none. HSE06's thermodynamic levels in two silicate glasses failed against redox potentials in melts: under 80% of pairs were in order, and changes were worse than predicting none. A melt compensates each charge and these cells don't, and the errors follow the defect's charge, by about 1 eV for each unit.", "definitions": "A level is the Fermi level at which two relaxed charges are equal in energy, whatever barrier lies between them. A vertical level keeps the atoms of its first charge, and has no attraction between electron and hole. Each method's edges are its own highest filled and lowest empty levels of the same cell with nothing added. They can be tail states, and they and the film's own traps can lie on the miscoordinated atoms that a fast quench leaves. U is the level at which a charge gains an electron less that at which it loses one. It is given only at sites where every carrier is on or beside the defect, and the spin on the Cu changes in both steps with no bond between anions made or broken, so its mean needn't be the difference of the mean levels. A carrier counts as spread if under about half of it lies in a sphere of 15 atoms' volume. So small a cell can't hold a shallow, hydrogen-like state. A state with no unpaired electron is spin-restricted. Each method has its own state of each charge, which is the lowest that it found, except that one with a spread carrier has to be 0.7 eV lower to count, and one with a carrier trapped elsewhere 0.5 eV. Charges that weren't tried can be lower, as the film itself can trap further carriers. A bond is any contact within 0.45 Å of the covalent radii's sum that no third atom bridges at over 80°. Formation energies have the Fermi level at the method's own valence edge, and exchange atoms with fcc Cu. They leave out what the glass itself gained, where undoing the defect shows a gain. If the Cu held all the change, its formal valence would be the charge. An atom's spin or share is that in its Voronoi cell.", "charges_tried": ["+3", "+2", "+1", "0", "−1"], "site": "5 of 6", "place_angstrom": [2.36, 9.71, 7.23], "the_host_cells_atoms_by_number_of_bonds_in_r2scan": {"O": {"3": 8, "4": 53, "5": 2}, "Sc": {"5": 11, "6": 26, "7": 5}}, "structure_before_relaxing_made_from_the_r2scan_host": {"lattice_angstrom": [[10.518, -0.123, 0.108], [-0.118, 10.982, 0.083], [0.105, 0.084, 10.846]], "positions_angstrom": {"O1": [6.5, -0.03, 3.46], "O2": [6.84, 2.67, 5.05], "O3": [3.23, 4.29, 2.77], "O4": [3.95, -0.95, 3.33], "O5": [5.04, 7.86, 0.3], "O6": [5.99, 0.11, 6.39], "O7": [1.18, 1.28, 5.27], "O8": [9.23, 2.09, 10.16], "O9": [8.89, 8.97, 6.63], "O10": [5.4, 5.91, -1.46], "O11": [10.9, 10.58, 10.19], "O12": [6.25, -0.32, 0.74], "O13": [9.0, -0.37, 1.39], "O14": [6.27, 8.39, 5.98], "O15": [8.16, 3.49, 7.5], "O16": [5.26, 9.25, 8.31], "O17": [3.16, 1.71, 8.37], "O18": [5.86, 2.42, 2.44], "O19": [6.55, 3.13, 10.33], "O20": [8.63, 0.66, 7.03], "O21": [10.67, 5.75, 2.15], "O22": [0.53, 10.8, 7.45], "O23": [5.48, 3.18, 7.77], "O24": [0.5, 2.74, 8.07], "O25": [7.52, 6.22, 3.82], "O26": [0.6, 2.98, 2.21], "O27": [2.74, 4.35, 7.74], "O28": [1.46, 2.12, 10.8], "O29": [7.48, 7.95, 8.78], "O30": [11.72, 0.1, 1.99], "O31": [9.42, 0.78, 4.06], "O32": [5.35, 4.83, 4.64], "O33": [3.49, 9.95, 0.95], "O34": [5.79, 8.33, 3.07], "O35": [3.35, 1.62, 3.09], "O36": [3.02, 10.1, 9.26], "O37": [5.55, 5.5, 1.45], "O38": [8.7, 8.67, 3.5], "O39": [9.23, 3.96, 4.58], "O40": [8.34, 5.58, 9.3], "O41": [8.46, 2.61, 1.83], "O42": [0.13, 5.57, 7.64], "O43": [3.38, 10.1, 5.92], "O44": [1.27, 3.91, 5.24], "O45": [11.55, 6.57, 4.77], "O46": [8.19, 5.34, 1.13], "O47": [3.52, 7.18, 3.81], "O48": [-0.1, 8.02, 9.47], "O49": [8.73, 6.26, 6.18], "O50": [6.28, 5.56, 6.9], "O51": [2.6, 6.85, 1.38], "O52": [7.87, 8.06, 0.92], "O53": [2.52, 6.78, 9.68], "O54": [5.7, 11.73, 9.17], "O55": [8.25, 10.55, 9.48], "O56": [1.39, 8.05, 7.1], "O57": [3.48, 4.03, 10.62], "O58": [3.83, 2.79, 5.69], "O59": [3.76, 6.68, 6.73], "O60": [0.93, 9.63, 4.45], "O61": [-0.04, 8.36, 1.3], "O62": [3.76, 12.43, 0.53], "O63": [0.44, 4.79, 10.35], "Sc64": [4.93, 9.73, 10.27], "Sc65": [2.27, 8.16, 5.33], "Sc66": [4.77, 0.51, 2.03], "Sc67": [1.0, 6.9, 11.03], "Sc68": [4.08, 6.03, 10.86], "Sc69": [-0.15, 9.83, 2.69], "Sc70": [2.46, 0.13, 4.19], "Sc71": [1.27, 9.39, 8.56], "Sc72": [10.0, 0.84, 8.66], "Sc73": [1.88, 3.52, 9.44], "Sc74": [7.03, 6.83, 10.56], "Sc75": [2.06, 2.59, 6.62], "Sc76": [2.07, 5.88, 3.12], "Sc77": [4.53, 3.13, 3.89], "Sc78": [4.14, 10.96, 7.67], "Sc79": [3.9, 8.4, 2.1], "Sc80": [8.91, 6.89, 2.31], "Sc81": [9.2, 7.08, 8.05], "Sc82": [5.51, 6.31, 3.33], "Sc83": [9.27, 9.21, -0.13], "Sc84": [2.1, 6.3, 7.84], "Sc85": [7.44, 4.71, 5.33], "Sc86": [7.19, 9.55, 2.24], "Sc87": [7.39, 1.07, 10.39], "Sc88": [6.74, 4.52, 8.58], "Sc89": [9.63, 4.0, 8.81], "Sc90": [10.09, -0.31, 5.8], "Sc91": [7.99, 7.82, 5.19], "Sc92": [4.67, 2.43, 9.55], "Sc93": [5.48, 7.33, 7.62], "Sc94": [4.44, 4.57, 6.56], "Sc95": [2.24, 11.23, 10.89], "Sc96": [7.3, 9.84, 7.71], "Sc97": [10.63, 2.53, 4.25], "Sc98": [6.94, 1.9, 6.86], "Sc99": [2.62, 2.8, 1.51], "Sc100": [7.62, 1.66, 3.51], "Sc101": [6.74, 3.82, 1.28], "Sc102": [9.84, 4.16, 1.33], "Sc103": [5.27, 9.84, 4.9], "Sc104": [-0.06, 5.33, 5.59], "Sc105": [-0.33, 1.41, 0.99], "Cu106": [2.36, 9.71, 7.23]}}, "gap_in_hse06_ev": 5.32, "gap_in_r2scan_ev": 4.04, "levels": [{"charges": "+3/+2", "above_valence_edge_in_hse06_ev": 0.63, "below_conduction_edge_in_hse06_ev": 4.69, "above_valence_edge_in_r2scan_ev": 0.23}, {"charges": "+2/+1", "above_valence_edge_in_hse06_ev": 1.9, "below_conduction_edge_in_hse06_ev": 3.42, "above_valence_edge_in_r2scan_ev": 1.18}, {"charges": "+1/0", "above_valence_edge_in_hse06_ev": 4.45, "below_conduction_edge_in_hse06_ev": 0.87, "above_valence_edge_in_r2scan_ev": 3.56}, {"charges": "0/−1", "above_valence_edge_in_hse06_ev": 3.94, "below_conduction_edge_in_hse06_ev": 1.38, "above_valence_edge_in_r2scan_ev": 3.25}, {"charges": "+1/−1", "above_valence_edge_in_hse06_ev": 4.2, "below_conduction_edge_in_hse06_ev": 1.12, "above_valence_edge_in_r2scan_ev": 3.41}], "vertical_levels": [{"from_charge": "+3", "to_charge": "+2", "above_valence_edge_in_hse06_ev": 1.78, "below_conduction_edge_in_hse06_ev": 3.54}, {"from_charge": "+2", "to_charge": "+1", "above_valence_edge_in_hse06_ev": 3.71, "below_conduction_edge_in_hse06_ev": 1.61}, {"from_charge": "+1", "to_charge": "+2", "above_valence_edge_in_hse06_ev": 0.33, "below_conduction_edge_in_hse06_ev": 4.99}, {"from_charge": "0", "to_charge": "+1", "above_valence_edge_in_hse06_ev": 3.17, "below_conduction_edge_in_hse06_ev": 2.15}, {"from_charge": "0", "to_charge": "−1", "above_valence_edge_in_hse06_ev": 5.4, "below_conduction_edge_in_hse06_ev": -0.08, "notes_on_hse06": ["Here it lies within the conduction band."]}, {"from_charge": "−1", "to_charge": "0", "above_valence_edge_in_hse06_ev": 2.78, "below_conduction_edge_in_hse06_ev": 2.54}], "u_by_charge_in_hse06_ev": {"+2": 1.27, "+1": 2.56, "0": -0.51}, "states_in_hse06": [{"charge": "+3", "unpaired_electrons": 0, "carriers": "on or beside the defect", "lowest_of_the_charges_tried_at_fermi_levels": "below 0.63 eV", "formation_energy_in_r2scan_ev": -1.94, "correction_included_in_hse06_ev": 1.27, "bonds_of_the_added_Cu": "O at 1.77, O at 1.80, O at 1.80, O at 1.85 Å", "other_minima": [{"uncorrected_energy_over_this_in_hse06_ev": -0.09, "unpaired_electrons": 2, "carriers": "some trapped elsewhere in the film"}], "unpaired_electrons_tried_in_either_method": [0, 2], "starts": {"HSE06": 2, "r²SCAN": 25}, "largest_force_ev_per_angstrom": 0.009, "relaxed_positions_of_atoms_that_moved_over_0.15_angstrom": {"O1": [6.65, 0.02, 3.45], "O2": [6.66, 2.68, 5.12], "O3": [3.71, 4.37, 2.65], "O4": [4.21, -0.92, 3.17], "O5": [4.71, 7.89, 0.79], "O7": [1.55, 0.67, 5.61], "O8": [9.15, 1.95, 10.29], "O11": [10.94, 10.62, 10.36], "O13": [9.04, -0.56, 1.48], "O14": [6.24, 8.49, 6.22], "O16": [5.31, 9.28, 8.57], "O17": [3.08, 1.74, 8.67], "O18": [6.14, 2.45, 2.44], "O20": [8.56, 0.64, 7.26], "O22": [0.4, 10.48, 7.63], "O24": [0.5, 2.64, 8.26], "O25": [7.52, 6.1, 3.72], "O26": [1.17, 3.62, 2.55], "O28": [1.47, 2.22, 11.1], "O30": [11.41, 0.43, 2.72], "O31": [9.31, 0.83, 4.49], "O33": [2.98, 9.95, 0.83], "O34": [6.2, 8.32, 3.63], "O35": [3.56, 1.65, 3.11], "O37": [5.79, 5.56, 1.25], "O38": [8.89, 8.54, 3.56], "O39": [9.12, 3.84, 4.48], "O41": [9.12, 2.4, 2.18], "O43": [3.42, 9.92, 5.86], "O44": [0.86, 3.36, 5.49], "O45": [11.93, 6.06, 5.03], "O46": [8.39, 5.16, 1.09], "O47": [3.63, 7.1, 3.64], "O48": [-0.27, 7.95, 9.44], "O51": [2.45, 6.61, 1.32], "O53": [2.32, 7.17, 9.55], "O54": [5.8, 11.91, 8.97], "O56": [1.61, 8.34, 7.06], "O58": [3.69, 3.0, 5.65], "O60": [1.64, 9.07, 3.72], "O62": [3.93, 12.44, 0.52], "Sc64": [4.71, 9.55, 10.52], "Sc65": [2.59, 7.76, 5.2], "Sc66": [5.03, 0.62, 2.08], "Sc68": [4.16, 6.03, 11.02], "Sc69": [-0.05, 9.61, 2.68], "Sc70": [2.51, 0.05, 3.82], "Sc71": [1.37, 9.06, 8.97], "Sc72": [9.97, 0.79, 8.83], "Sc74": [7.18, 6.7, 10.53], "Sc76": [2.06, 5.52, 3.04], "Sc77": [4.75, 3.15, 3.99], "Sc78": [4.36, 10.91, 7.79], "Sc79": [3.19, 8.47, 2.14], "Sc80": [8.89, 6.75, 2.35], "Sc90": [9.75, -0.28, 6.02], "Sc91": [7.79, 7.78, 5.09], "Sc92": [4.74, 2.58, 9.59], "Sc95": [2.39, 11.52, 10.5], "Sc97": [10.55, 2.4, 4.02], "Sc99": [2.86, 2.87, 1.58], "Sc100": [7.71, 1.74, 3.67], "Sc102": [10.1, 4.06, 1.43], "Sc104": [-0.14, 5.1, 5.58], "Sc105": [-0.33, 1.16, 0.97], "Cu106": [1.77, 10.12, 6.56]}}, {"charge": "+2", "unpaired_electrons": 1, "carriers": "on or beside the defect", "lowest_of_the_charges_tried_at_fermi_levels": "above 0.63 eV and below 1.90 eV", "formation_energy_in_r2scan_ev": -1.71, "correction_included_in_hse06_ev": 0.67, "bonds_of_the_added_Cu": "O at 1.84, O at 1.87, O at 1.95, O at 1.98 Å", "atoms_with_most_spin": [{"atom": "Cu106", "spin": 0.67}], "other_minima": [{"uncorrected_energy_over_this_in_hse06_ev": 0.19, "unpaired_electrons": 1}], "unpaired_electrons_tried_in_either_method": [1], "starts": {"HSE06": 2, "r²SCAN": 18}, "largest_force_ev_per_angstrom": 0.014, "relaxed_positions_of_atoms_that_moved_over_0.15_angstrom": {"O1": [6.69, 0.12, 3.43], "O2": [6.57, 2.72, 5.13], "O3": [3.78, 4.46, 2.44], "O4": [4.25, -0.89, 3.03], "O5": [4.66, 7.81, 0.82], "O7": [1.52, 0.93, 5.3], "O8": [9.11, 1.91, 10.21], "O9": [8.76, 8.91, 6.59], "O10": [5.38, 5.99, -1.31], "O12": [6.18, -0.45, 0.69], "O13": [9.09, -0.52, 1.44], "O14": [6.21, 8.5, 6.21], "O16": [5.29, 9.29, 8.59], "O17": [3.08, 1.73, 8.6], "O18": [6.22, 2.56, 2.42], "O20": [8.51, 0.64, 7.18], "O21": [10.54, 5.69, 3.06], "O22": [0.36, 10.63, 7.5], "O23": [5.35, 3.3, 7.77], "O24": [0.5, 2.67, 8.23], "O26": [1.27, 3.56, 2.61], "O28": [1.48, 2.22, 11.04], "O30": [11.46, 0.47, 2.61], "O31": [9.34, 0.81, 4.38], "O32": [5.39, 5.04, 4.6], "O33": [2.85, 9.83, 0.72], "O34": [6.24, 8.38, 3.62], "O35": [3.64, 1.71, 3.06], "O36": [2.99, 10.11, 9.05], "O37": [5.99, 5.52, 1.26], "O38": [8.93, 8.66, 3.6], "O39": [8.98, 3.68, 4.44], "O41": [9.04, 2.55, 1.98], "O42": [0.01, 5.61, 7.5], "O43": [3.51, 9.99, 5.76], "O44": [0.78, 3.5, 5.48], "O45": [12.16, 6.04, 5.24], "O46": [8.61, 5.31, 1.12], "O47": [3.65, 7.1, 3.57], "O48": [-0.34, 8.02, 9.36], "O49": [8.73, 6.23, 5.97], "O51": [2.31, 6.5, 1.28], "O53": [2.17, 7.22, 9.3], "O54": [5.79, 11.91, 8.91], "O56": [1.53, 8.37, 6.86], "O58": [3.64, 3.14, 5.54], "O60": [1.67, 9.1, 3.64], "O61": [-0.04, 8.18, 1.2], "O62": [3.92, 12.35, 0.48], "Sc64": [4.66, 9.49, 10.53], "Sc65": [2.72, 7.87, 5.21], "Sc66": [5.14, 0.7, 2.07], "Sc67": [0.91, 6.82, 10.74], "Sc68": [4.24, 5.84, 11.23], "Sc69": [-0.02, 9.65, 2.61], "Sc70": [2.57, 0.08, 3.7], "Sc71": [1.3, 9.09, 8.72], "Sc74": [7.2, 6.72, 10.56], "Sc76": [2.16, 5.54, 3.13], "Sc77": [4.79, 3.24, 3.93], "Sc78": [4.33, 10.87, 7.74], "Sc79": [3.11, 8.43, 2.09], "Sc81": [9.05, 7.04, 7.88], "Sc82": [5.58, 6.44, 3.14], "Sc84": [1.93, 6.3, 7.5], "Sc87": [7.29, 0.95, 10.27], "Sc90": [9.69, -0.33, 5.96], "Sc91": [7.76, 7.82, 5.07], "Sc94": [4.4, 4.71, 6.53], "Sc95": [2.34, 11.48, 10.43], "Sc97": [10.8, 2.18, 4.13], "Sc98": [6.82, 1.92, 6.97], "Sc99": [2.87, 2.85, 1.51], "Sc100": [7.81, 1.94, 3.71], "Sc101": [7.13, 3.83, 1.18], "Sc102": [10.2, 4.19, 1.67], "Sc103": [5.41, 9.9, 4.82], "Sc104": [-0.18, 5.22, 5.21], "Sc105": [-0.36, 1.26, 0.86], "Cu106": [1.76, 10.27, 6.37]}}, {"charge": "+1", "unpaired_electrons": 0, "carriers": "on or beside the defect", "lowest_of_the_charges_tried_at_fermi_levels": "above 1.90 eV and below 4.20 eV", "formation_energy_in_r2scan_ev": -0.53, "correction_included_in_hse06_ev": 0.28, "bonds_of_the_added_Cu": "O at 1.86, O at 1.94, O at 2.02, Sc at 2.63 Å", "other_minima": [{"uncorrected_energy_over_this_in_hse06_ev": 0.16, "unpaired_electrons": 0}], "unpaired_electrons_tried_in_either_method": [0, 2], "starts": {"HSE06": 2, "r²SCAN": 19}, "largest_force_ev_per_angstrom": 0.012, "relaxed_positions_of_atoms_that_moved_over_0.15_angstrom": {"O4": [3.88, -0.87, 3.45], "O16": [5.46, 9.2, 8.46], "O29": [7.86, 8.12, 9.08], "O43": [3.6, 9.69, 6.22], "Sc69": [-0.21, 9.66, 2.64], "Sc70": [2.21, 0.21, 3.64], "Sc78": [4.32, 10.88, 7.81], "Sc93": [5.34, 7.34, 7.53], "Cu106": [2.08, 10.75, 6.32]}}, {"charge": "0", "unpaired_electrons": 1, "carriers": "on or beside the defect", "formation_energy_in_r2scan_ev": 3.03, "bonds_of_the_added_Cu": "O at 1.95, O at 1.96, O at 2.16, Sc at 2.58, Sc at 2.75 Å", "atoms_with_most_spin": [{"atom": "Cu106", "spin": 0.31}, {"atom": "Sc78", "spin": 0.21, "from_the_added_atom_angstrom": 2.6, "bonds": "O at 2.03, O at 2.10, O at 2.10, O at 2.18, O at 2.21, Cu at 2.58, O at 2.77 Å"}, {"atom": "Sc75", "spin": 0.16, "from_the_added_atom_angstrom": 2.7, "bonds": "O at 1.96, O at 2.01, O at 2.20, O at 2.23, O at 2.38, O at 2.51, Cu at 2.75 Å"}], "unpaired_electrons_tried_in_either_method": [1], "starts": {"HSE06": 2, "r²SCAN": 16}, "largest_force_ev_per_angstrom": 0.039, "relaxed_positions_of_atoms_that_moved_over_0.15_angstrom": {"O2": [6.62, 2.68, 5.11], "O3": [3.69, 4.44, 2.65], "O4": [4.16, -0.86, 3.34], "O5": [4.7, 7.94, 0.87], "O7": [1.21, 0.85, 5.05], "O10": [5.45, 6.17, -1.43], "O11": [10.9, 10.71, 10.3], "O13": [8.98, -0.55, 1.38], "O14": [6.38, 8.46, 6.3], "O16": [5.45, 9.2, 8.67], "O17": [2.99, 1.82, 8.84], "O18": [6.1, 2.49, 2.41], "O23": [5.37, 3.32, 7.75], "O24": [0.47, 2.71, 8.24], "O26": [1.15, 3.62, 2.61], "O28": [1.42, 2.31, 11.11], "O29": [7.92, 8.11, 9.06], "O30": [11.36, 0.38, 2.41], "O31": [9.23, 0.8, 4.37], "O33": [3.13, 10.14, 1.03], "O34": [6.21, 8.33, 3.67], "O35": [3.52, 1.72, 3.03], "O37": [5.79, 5.59, 1.24], "O38": [8.88, 8.58, 3.54], "O39": [9.09, 3.8, 4.5], "O41": [9.03, 2.44, 2.08], "O43": [3.69, 9.44, 6.17], "O44": [0.82, 3.4, 5.56], "O45": [11.86, 6.07, 4.97], "O46": [8.4, 5.2, 1.05], "O50": [6.2, 5.69, 6.89], "O51": [2.45, 6.72, 1.38], "O54": [5.77, 11.96, 8.98], "O58": [3.63, 3.07, 5.57], "O60": [1.58, 9.1, 3.62], "O61": [-0.1, 8.29, 1.12], "O62": [3.94, 12.54, 0.52], "Sc64": [4.73, 9.57, 10.57], "Sc65": [2.47, 7.88, 5.32], "Sc66": [4.96, 0.6, 2.08], "Sc69": [-0.11, 9.62, 2.55], "Sc70": [2.36, 0.13, 3.57], "Sc74": [7.23, 6.72, 10.52], "Sc75": [2.1, 2.48, 6.74], "Sc76": [2.04, 5.58, 3.07], "Sc77": [4.73, 3.17, 3.95], "Sc78": [4.38, 10.78, 7.78], "Sc79": [3.22, 8.51, 2.26], "Sc81": [9.31, 7.12, 7.91], "Sc82": [5.48, 6.39, 3.18], "Sc83": [9.13, 9.07, -0.24], "Sc88": [6.7, 4.64, 8.48], "Sc90": [9.89, -0.27, 5.92], "Sc91": [7.84, 7.78, 5.1], "Sc92": [4.7, 2.62, 9.58], "Sc93": [5.3, 7.4, 7.61], "Sc95": [2.36, 11.55, 10.57], "Sc97": [10.61, 2.33, 4.11], "Sc99": [2.85, 2.97, 1.54], "Sc100": [7.69, 1.78, 3.63], "Sc101": [6.85, 3.92, 1.21], "Sc102": [10.13, 4.08, 1.44], "Sc104": [-0.15, 5.1, 5.59], "Sc105": [-0.42, 1.19, 0.84], "Cu106": [2.28, 10.79, 6.28]}}, {"charge": "−1", "unpaired_electrons": 0, "carriers": "on or beside the defect", "lowest_of_the_charges_tried_at_fermi_levels": "above 4.20 eV", "formation_energy_in_r2scan_ev": 6.28, "correction_included_in_hse06_ev": -0.17, "bonds_of_the_added_Cu": "O at 1.97, O at 2.13, Sc at 2.53, Sc at 2.60, Sc at 2.61, Sc at 3.17 Å", "other_minima": [{"uncorrected_energy_over_this_in_hse06_ev": 0.15, "unpaired_electrons": 0}], "unpaired_electrons_tried_in_either_method": [0], "starts": {"HSE06": 2, "r²SCAN": 19}, "largest_force_ev_per_angstrom": 0.022, "relaxed_positions_of_atoms_that_moved_over_0.15_angstrom": {"O4": [3.83, -0.92, 3.45], "O6": [6.11, -0.04, 6.32], "O7": [0.99, 1.32, 5.22], "O9": [8.72, 9.06, 6.56], "O10": [5.58, 5.74, -1.15], "O11": [11.08, 10.49, 10.17], "O14": [6.2, 7.98, 5.45], "O16": [5.64, 9.03, 8.4], "O17": [3.07, 1.67, 8.86], "O22": [0.36, 10.59, 7.46], "O29": [8.08, 8.2, 9.15], "O30": [11.68, 0.11, 2.22], "O31": [9.24, 0.88, 4.13], "O34": [5.72, 8.46, 2.92], "O36": [3.24, 9.94, 9.22], "O37": [5.46, 5.47, 1.74], "O43": [3.99, 9.02, 6.25], "O45": [11.44, 6.63, 4.66], "O48": [0.13, 7.92, 9.5], "O50": [6.17, 5.65, 7.01], "O53": [2.64, 6.7, 9.67], "O54": [5.88, 11.74, 9.06], "O55": [8.41, 10.68, 9.61], "O56": [1.29, 7.92, 7.1], "O58": [3.77, 2.95, 5.62], "O59": [3.55, 6.44, 6.61], "Sc69": [-0.12, 9.66, 2.65], "Sc70": [2.24, 0.26, 3.88], "Sc71": [1.41, 9.3, 8.56], "Sc73": [1.95, 3.38, 9.45], "Sc74": [7.2, 6.87, 10.47], "Sc75": [2.02, 2.68, 6.49], "Sc77": [4.49, 3.27, 3.84], "Sc78": [4.34, 10.62, 7.56], "Sc81": [9.38, 7.06, 8.07], "Sc82": [5.58, 6.47, 3.5], "Sc90": [9.91, -0.25, 5.76], "Sc93": [5.17, 7.52, 7.08], "Sc95": [2.46, 11.36, 10.59], "Sc96": [7.47, 9.92, 7.94], "Sc97": [10.47, 2.59, 4.23], "Sc102": [9.81, 4.08, 1.19], "Sc103": [5.3, 9.7, 4.76], "Cu106": [2.05, 11.06, 6.57]}}]}